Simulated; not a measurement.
{"formula": "Cs2MgZn3F12", "space_group": "R-3m", "property": "magnetic ground state among collinear orders", "method": {"name": "r²SCAN", "program": "dft", "known_error": "On oxides and halides that come out as metals without a U in our tests, it told rightly whether a magnet has a net moment or is an antiferromagnet in 25 of 44, and gave moments to 32 of 38 that have no magnetic order. Its competing phases and elements may have used any of our builds. Put on one zero, their energies agreed within 0.13 meV per atom in nine of ten, but about one magnetic run in fifty ended in another state."}, "notes": ["The moments are spins alone, and a site's is that within a sphere whose radius is about 0.4 of its atom's shortest bond.", "A label such as F1 counts that element's sites, in the structure's order.", "Without a U, r²SCAN can turn an insulating oxide or halide with moments into a metal.", "r²SCAN can give a metal moments that are too large, or that the real one lacks, and can choose the wrong order."], "caution": "Some of these results are doubtful; see the notes after them.", "structure": {"cell": {"a": 7.335, "c": 17.552}, "sites": [["Cs", "6c", 0, 0, 0.3745], ["Mg", "3a", 0, 0, 0], ["Zn", "9d", 0.5, 0, 0.5], ["F", "18h", 0.1289, 0.8711, 0.1883], ["F", "18h", 0.1309, 0.8691, 0.9393]], "relaxed_in": "r²SCAN", "starting_structure": "a calculated one from the Alexandria database"}, "values": {"magnetic_order": "ferromagnetic", "kind_of_order_is_decided_in_this_method": true, "net_moment_μB_per_formula_unit": 2.0, "magnetisation_T": 0.085, "site_moments_μB": {"Zn": 0.23, "F1": 0.12, "F2": 0.1}, "spin_polarisation_at_fermi_level_percent": -100, "whole_band_gap_of_the_insulating_spin_eV": 6.68, "list_of_orders": [{"order": "parallel spins", "energy_meV_per_magnetic_atom": 0}, {"order": "spins opposed in none of the Zn–Zn pairs at 3.67 Å and all at 6.22 Å", "energy_meV_per_magnetic_atom": 7.6}, {"order": "spins opposed in 1/3 of the Zn–Zn pairs at 3.67 Å and 1/6 at 6.22 Å", "energy_meV_per_magnetic_atom": 26}, {"order": "spins opposed in 1/3 of the Zn–Zn pairs at 3.67 Å and 1/3 at 6.22 Å", "energy_meV_per_magnetic_atom": 29}]}, "ground_state": {"method": "r²SCAN", "program": "dft", "energy_above_hull_meV_per_atom": 5}, "notes_on_the_results": {"notes": ["By their coarse meshes of k-points, the list's energies can be several meV off.", "The polarisation is averaged over about 0.1 eV, and is negative since it favours the minority spin.", "This is the lowest state found from eight collinear starts. The list's distances and energies, per Zn, are from rougher runs with fewer k-points, on the structure relaxed from parallel spins. With the full k-points, and relaxed only where that promised a gain, the best other state lies 9.1 meV per Zn higher. The list leaves out further states, from +42 up.", "The ground state's Fermi level lies about 0.5 eV below a gap of about 6.0 eV, with 2 holes between them for every 18 atoms. It is a half-metal, with its gap in the majority spin."]}}